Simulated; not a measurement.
{"formula": "Sr2MgRhO5", "space_group": "Cmc2_1", "property": "effective masses", "method": {"name": "r²SCAN without spin–orbit coupling or phonons, as the bare bands' conductivity masses, averaged over each edge's carriers at 300 K", "program": "The DFT code and BoltzTraP2 26.3.1", "known_error": "We have no test on magnets or on bands as narrow as its holes', whose masses depend strongly on the functional, and whose real carriers often hop as small polarons."}, "notes": ["A carrier's mass is the harmonic mean over directions.", "The distance to the next band is the least at one k-point, among the states within 0.1 eV of the edge.", "The masses are averaged over magnetic domains.", "A density-of-states mass is that of one band with both spins which would hold as many carriers.", "The moments are held in their order, which a real crystal may have lost at 300 K. Another order, even of nearly the same energy, can halve or double a heavy mass.", "Coordinates of k are in the reciprocal axes of the conventional cell.", "The remaining notes are on the crystal's structure and ground state.", "r²SCAN can choose the wrong magnetic order, or give one to a crystal that really has none."], "caution": "Some of these results are doubtful; see the notes after them.", "structure": {"cell": {"a": 3.297, "b": 14.074, "c": 9.905}, "sites": [["Sr", "4a", 0, 0.1187, 0], ["Sr", "4a", 0, 0.126, 0.4269], ["Mg", "4a", 0, 0.4834, 0.2345], ["Rh", "4a", 0, 0.221, 0.706], ["O", "4a", 0, 0.0786, 0.6865], ["O", "4a", 0, 0.281, 0.0818], ["O", "4a", 0, 0.2886, 0.3297], ["O", "4a", 0, 0.368, 0.7085], ["O", "4a", 0, 0.4977, 0.4321]], "relaxed_in": "r²SCAN", "starting_structure": "a calculated one from the Alexandria database"}, "values": {"electron_mass_mₑ": 3.0, "electron_masses_by_direction_mₑ": {"along a": 1.3, "along b": 6.2, "along c": 10}, "electron_density_of_states_mass_mₑ": 3.6, "effective_density_of_conduction_states_at_300_K_per_cm3": 1.7e+20, "conduction_bottom_at": "near k = (0.23, 0.96, 0.31)", "distance_to_the_next_conduction_band_of_its_spin_eV": 0.0, "distance_to_the_conduction_bottom_of_the_other_spin_eV": 1.2, "hole_mass_mₑ": 4.7, "hole_masses_by_direction_mₑ": {"along a": 2.0, "along b": 11, "along c": 17}, "hole_density_of_states_mass_mₑ": 6.6, "effective_density_of_valence_states_at_300_K_per_cm3": 4.2e+20, "valence_top_at": "near k = (0.27, 1, 0.31)", "distance_to_the_next_valence_band_of_its_spin_eV": 0.0, "distance_to_the_valence_top_of_the_other_spin_eV": 0.11}, "ground_state": {"method": "r²SCAN", "program": "dft", "energy_above_hull_meV_per_atom": 105, "magnetic_order": "ferromagnetic", "kind_of_order_is_decided_in_this_method": false}, "notes_on_the_results": {"notes": ["HSE06 puts the valence top near k = (0.24, 0.03, 0.37), so the holes' masses may differ from these.", "The gap of these bands, 0.23 eV, is well under HSE06's, 1.58, but HSE06 can overstate the gaps of such compounds, so either may be the nearer.", "The real crystal may be a metal, without these band edges.", "The remaining notes are on the crystal's structure and ground state.", "The magnetic order is undecided, since the lowest states are too close to rank with confidence.", "The gap depends on the order: in r²SCAN and on the same k-points, another state, with opposed spins and no net moment, has a gap that is 0.10 eV wider.", "A distortion to a lower symmetry strains the crystal by up to 0.4% and shifts atoms by up to 0.03 Å, which is averaged out in the structure that is given.", "Without a U, the gap in r²SCAN of a compound with moments on an open d shell can be several times too narrow.", "The ground state leaves out spin–orbit coupling, which is strong on Rh, and can change or remove the moments, and with them the order and any gap."]}, "run_times": {"this_property": ["r²SCAN single point with band energies, 6 runs (18 atoms, 176 k-points, spin-polarised): from 40 s (bands at 2 k-points) to 1.7 min (bands at 320 k-points) on 16 vCPUs (AMD EPYC), summing to 7.8 min.", "BoltzTraP2, band interpolation and Boltzmann transport (18 atoms, 6 bands, 634 irreducible k-points): 7 s on 4 vCPUs (Intel Xeon).", "Together these used 2.1 vCPU-hours."]}}